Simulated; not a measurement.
{"formula": "In4Ge", "space_group": "C2/m", "property": "band gap", "method": {"name": "HSE06, without phonons or spin–orbit coupling", "program": "dft", "known_error": "In our tests HSE06 closed several narrow gaps, of up to 0.3 eV, and an optical one of 0.75 eV. A zero can also be false where the real crystal has a lower symmetry."}, "caution": "The crystal's structure or ground state is in some doubt; see the notes after the results.", "values": {"band_gap_eV": 0.0, "band_gap_with_spin_orbit_eV": null}, "structure": {"cell": {"a": 5.563, "b": 3.271, "c": 13.84, "beta": 90.82}, "sites": [["In", "4i", 0.1638, 0.5, 0.6023], ["In", "4i", 0.3417, 0, 0.176], ["Ge", "2a", 0, 0, 0]], "relaxed_in": "r²SCAN", "starting_structure": "a guess, made by putting other elements into another crystal's structure, and relaxing or resizing it with learned potentials"}, "ground_state": {"method": "r²SCAN", "program": "dft", "energy_above_hull_meV_per_atom": 129, "band_gap_eV": 0.0, "magnetic_order": "none"}, "notes_on_the_results": {"notes": ["HSE06 with spin–orbit coupling wasn't run, since so plain a metal would have no gap with it either.", "The remaining notes are on the crystal's structure and ground state.", "The crystal's relaxation moved far from the starting structure.", "Started from a learned potential's guess instead, DFT relaxes the crystal into another form, with space group C2/m and 25.28 Å³ per atom, which is 40 meV per atom lower, and which the energy above the hull doesn't count."]}, "run_times": {"this_property": ["HSE06 single point with band energies (5 atoms, 144 k-points, bands at 7 k-points): 2.3 min on 16 vCPUs (AMD EPYC)."]}}